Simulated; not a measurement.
{"formula": "Ca4CrN4", "space_group": "P-1", "property": "effective masses", "method": {"name": "r²SCAN without spin–orbit coupling or phonons, as the bare bands' conductivity masses, averaged over each edge's carriers at 300 K", "program": "The DFT code and BoltzTraP2 26.3.1", "known_error": "We have no test on magnets or on bands as narrow as its holes', whose masses depend strongly on the functional, and whose real carriers often hop as small polarons."}, "notes": ["A carrier's mass is the harmonic mean over directions.", "The distance to the next band is the least at one k-point, among the states within 0.1 eV of the edge.", "The moments are held in their order, which a real crystal may have lost at 300 K. Another order, even of nearly the same energy, can halve or double a heavy mass.", "Values are capped at 50 mₑ. A heavier mass is only rough, and the interpolation's noise can make it far too light.", "The remaining notes are on the crystal's structure and ground state.", "r²SCAN can choose the wrong magnetic order, or give one to a crystal that really has none."], "caution": "Some of these results are doubtful; see the notes after them.", "values": {"electron_mass_mₑ": 1.1, "electron_masses_by_direction_mₑ": {"at 30° from [1−1−1]": 0.64, "at 29° from the normal to the ac plane": 1.2, "at 4° from [101]": 3.4}, "electron_density_of_states_mass_mₑ": 1.2, "effective_density_of_conduction_states_at_300_K_per_cm3": 3.4e+19, "distance_to_the_next_conduction_band_of_its_spin_eV": 0.08, "hole_mass_mₑ": 5.7, "hole_masses_by_direction_mₑ": {"along a": 2.5, "at 16° from the normal to the ac plane": 7.6, "normal to the ab plane": "over 50"}, "hole_density_of_states_mass_mₑ": 7.1, "effective_density_of_valence_states_at_300_K_per_cm3": 4.7e+20, "distance_to_the_next_valence_band_of_its_spin_eV": 0.02}, "structure": {"cell": {"a": 5.882, "b": 5.997, "c": 8.735, "alpha": 71.63, "beta": 79.55, "gamma": 68.26}, "sites": [["Ca", "2i", 0.2174, 0.4334, 0.3319], ["Ca", "2i", 0.2282, 0.9568, 0.1125], ["Ca", "2i", 0.2685, 0.7807, 0.5229], ["Ca", "2i", 0.2708, 0.5116, 0.9304], ["Cr", "2i", 0.282, 0.1516, 0.7461], ["N", "2i", 0.0293, 0.2936, 0.8896], ["N", "2i", 0.0999, 0.1719, 0.5854], ["N", "2i", 0.4796, 0.8369, 0.853], ["N", "2i", 0.4713, 0.3643, 0.6952]], "relaxed_in": "r²SCAN", "starting_structure": "a calculated one from the Materials Project"}, "ground_state": {"method": "r²SCAN", "program": "dft", "energy_above_hull_meV_per_atom": 45, "magnetic_order": "antiferromagnetic"}, "notes_on_the_results": {"notes": ["Holes: 2.54 mₑ along a, 7.57 at 16° from the normal to the ac plane and 280 normal to the ab plane, with a harmonic mean of 5.67. Their density-of-states mass, with all bands and valleys, is 7.07 mₑ. At the edge's own wavevector, the next band of its spin lies 0.04 eV lower. Among the states within 0.1 eV of the edge, that vertical distance falls to about 0.02 eV.", "The gap of these bands, 0.45 eV, is well under HSE06's, 1.45, but HSE06 can overstate the gaps of such compounds, so either may be the nearer.", "The real crystal may be a metal, without these band edges.", "The magnetic cell is twice as large as the crystal's primitive cell. That folds the bands, so the next band can be the same one, brought from another wavevector.", "The remaining notes are on the crystal's structure and ground state.", "Without a U, the gap in r²SCAN of a compound with moments on an open d shell can be several times too narrow."]}, "run_times": {"this_property": ["r²SCAN single point with band energies, 6 runs (36 atoms, 84 k-points, spin-polarised): from 36 s (bands at 1 k-point) to 3.8 min (bands at 320 k-points) on 16 vCPUs (AMD EPYC), summing to 13 min.", "BoltzTraP2, band interpolation and Boltzmann transport (36 atoms, 14 bands, 584 irreducible k-points): 8 s on 4 vCPUs (AMD EPYC).", "Together these used 3.5 vCPU-hours."]}}